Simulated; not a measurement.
{"formula": "ZnAu2(CN)8·8H2O", "space_group": "P-1", "property": "refractive index and optical absorption", "method": {"name": "r²SCAN+rVV10 by independent particles, moved to HSE06's gap, without excitons, local fields, phonons or spin–orbit coupling", "program": "dft", "known_error": "In our tests on 54 crystals with direct gaps over 1.2 eV, it missed the refractive index measured below the gap by 3% on average, while Abbe numbers were about a quarter too high, and absorption near the edge was often only half the measured."}, "notes": ["Local fields would lower the index and the absorption most for light polarised perpendicular to its chains. If p, d or f levels of Au form a band edge, spin–orbit coupling mixes them, which can brighten a weak or forbidden transition, though not one that parity forbids, and can shrink the spread between polarisations.", "Coordinates of k are in the reciprocal axes of the conventional cell.", "The remaining notes are on the crystal's structure and ground state.", "In our tests on compounds of Rh, Ir, Pd, Pt or Au with oxygen or a halogen, the gap in r²SCAN+rVV10 was typically 30 to 50% narrower than HSE06's, which may itself be too wide."], "caution": "Some of these results are doubtful; see the notes after them.", "structure": {"cell": {"a": 6.369, "b": 8.289, "c": 10.159, "alpha": 93.61, "beta": 104.89, "gamma": 99.47}, "sites": [["Zn", "1a", 0, 0, 0], ["Au", "1f", 0.5, 0, 0.5], ["Au", "1g", 0, 0.5, 0.5], ["C", "2i", 0.01, 0.4241, 0.6832], ["C", "2i", 0.0966, 0.7309, 0.5893], ["C", "2i", 0.3233, 0.0063, 0.3081], ["C", "2i", 0.4531, 0.2246, 0.5519], ["O", "2i", 0.015, 0.2547, 0.0304], ["O", "2i", 0.2613, 0.0286, 0.9123], ["O", "2i", 0.3974, 0.4476, 0.163], ["O", "2i", 0.4153, 0.7034, 1.0026], ["N", "2i", 0.0214, 0.3826, 0.7906], ["N", "2i", 0.1523, 0.8645, 0.642], ["N", "2i", 0.2242, 0.0099, 0.1966], ["N", "2i", 0.4291, 0.3553, 0.5835], ["H", "2i", 0.0194, 0.3016, 0.9439], ["H", "2i", 0.1461, 0.3202, 0.0986], ["H", "2i", 0.2307, 0.995, 0.8148], ["H", "2i", 0.2672, 0.7299, 0.9751], ["H", "2i", 0.3834, 0.1249, 0.9384], ["H", "2i", 0.405, 0.6181, 0.065], ["H", "2i", 0.4701, 0.4932, 0.2575], ["H", "2i", 0.4975, 0.3906, 0.1259]], "relaxed_in": "r²SCAN+rVV10", "starting_structure": "a calculated one from the Materials Cloud three-dimensional crystals database, as copied in the data set Massive Atomic Diversity"}, "values": {"refractive_index_at_long_wavelengths": 1.61, "electronic_permittivity": 2.59, "refractive_index_at_589_nm": 1.63, "refractive_index_at_589_nm_by_polarisation": {"at 10° from a": 1.5, "at 27° from b": 1.67, "at 36° from c": 1.71}, "birefringence_at_long_wavelengths": 0.199, "birefringence_at_589_nm": 0.21, "abbe_number": 47, "onset_of_direct_absorption_at_1_per_μm_eV": 6.04, "onset_above_band_gap_eV": 0.49, "onset_of_direct_absorption_at_10_per_μm_eV": 6.32, "direct_absorption_at_589_nm_per_μm": 0, "efficiency_of_an_ideal_solar_cell_0.5_μm_thick_by_direct_absorption_percent": 0.0}, "ground_state": {"method": "r²SCAN+rVV10", "program": "dft", "energy_above_hull_meV_per_atom": 298, "magnetic_order": "none"}, "notes_on_the_results": {"notes": ["Every transition is moved up by 1.58 eV, which makes the least direct gap 5.56 eV, as in HSE06. That is also its band gap, to within 0.02 eV.", "The transition across r²SCAN+rVV10's least direct gap, at the zone-boundary point k = (0.5, 0, 0), is weak: its Kane energy 2|p|²/m is 0.03 eV, as a mean over polarisations. The first transition at that point whose mean Kane energy is 1 eV or more lies 1.34 eV higher.", "Direct absorption that is under 1 per μm, but can still matter in a thick piece, begins at the least direct gap of 5.56 eV.", "Some polarisation reaches 1 per μm at 5.77 eV, but from 5.80 to 6.01 eV none does, and only at 6.85 eV do they all. The first polarisation lies at 44° from c and the last at 7° from a, 66° apart. In between, the strongest absorption falls back to 0.39 per μm, at 5.98 eV.", "Up to 13 eV, the mean ε₂, smoothed by 0.1 eV, has peaks of 0.41 at 6.3 eV, 3.5 at 7.6 eV and 5.3 at 9.8 eV.", "A weaker band lies below the main absorption, and the onset at 1 per μm may be either's.", "The onsets share the error of HSE06's gap. In our tests on crystals other than halides to which it gave 4 to 6 eV, HSE06 missed 14 measured band gaps by 0.4 eV on average, nearly always too narrow, and 28 edges of absorption by as much, either way."]}, "run_times": {"this_property": ["HSE06 single point with band energies (43 atoms, 12 k-points, bands at 6 k-points): 18 s on 16 vCPUs (AMD EPYC).", "r²SCAN+rVV10 single point with independent-particle optics (43 atoms, 40 k-points, 20-point k-mesh for the optics, 208 bands, k·p interpolation between the k-points): 42 s on 16 vCPUs (AMD EPYC).", "r²SCAN+rVV10 single point with independent-particle optics (43 atoms, 40 k-points, 1 k-point for the optics, 69 empty bands): 26 s on 16 vCPUs (AMD EPYC).", "Together these used 23 vCPU-minutes."]}}